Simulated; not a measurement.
{"formula": "Hf4AuC2N", "space_group": "R-3m", "property": "electric field gradients and quadrupole couplings", "method": {"name": "r²SCAN", "program": "dft", "known_error": "These runs use's own PAW data, which differ from the ground state's."}, "notes": ["The gradients are for atoms at rest. Vzz is the tensor's principal value of largest size. A coupling is the size of eQVzz/h, for the isotope's tabulated quadrupole moment Q (Stone, IAEA, INDC(NDS)-0833, 2021). A site's number counts its element's sites in the structure's order.", "Spin–orbit coupling is left out, which can move the gradients at and beside Hf and Au. In our tests it moved some heavy elements' by next to nothing, and Bi's in Bi₂Se₃ by over half."], "caution": "Some of these results are doubtful; see the notes after them.", "values": {"sites": {"Hf1": {"Vzz_1e21_V_per_m2": 0.96, "asymmetry": 0.0, "isotope": "177Hf", "quadrupole_coupling_size_MHz": 78.4, "highest_NQR_line_MHz": 16.8}, "Hf2": {"Vzz_1e21_V_per_m2": 7.64, "asymmetry": 0.0, "isotope": "177Hf", "quadrupole_coupling_size_MHz": 623, "highest_NQR_line_MHz": 133}, "Au": {"Vzz_1e21_V_per_m2": -45.6, "asymmetry": 0.0, "Vzz_axis": "along c", "isotope": "197Au", "quadrupole_coupling_size_MHz": 603, "highest_NQR_line_MHz": 302}, "C": {"Vzz_1e21_V_per_m2": 0.14, "asymmetry": 0.0}, "N": {"Vzz_1e21_V_per_m2": -0.66, "asymmetry": 0.0, "isotope": "14N", "quadrupole_coupling_size_MHz": 0.324, "highest_NQR_line_MHz": 0.243}}}, "structure": {"cell": {"a": 3.263, "c": 36.946}, "sites": [["Hf", "6c", 0, 0, 0.1303], ["Hf", "6c", 0, 0, 0.3938], ["Au", "3a", 0, 0, 0], ["C", "6c", 0, 0, 0.2386], ["N", "3b", 0, 0, 0.5]], "relaxed_in": "r²SCAN", "starting_structure": "a calculated one, made by putting other elements into a structure from the Materials Project or the Crystallography Open Database and relaxing it with the learned potential PET-OMat"}, "ground_state": {"method": "r²SCAN", "program": "dft", "energy_above_hull_meV_per_atom": 37, "magnetic_order": "none"}, "notes_on_the_results": {"notes": ["By Löwdin's projections in the DFT code, Au's d orbitals hold 9.56 electrons, and dxy + dx²−y² − (dxz + dyz)/2 − dz² is +0.10, with z along the axis of Vzz. These counts move charge from anions to cations, so they compare only between sites with like neighbours, and to about 0.03 electron. A positive imbalance makes Vzz more positive, but uneven p orbitals, which aren't counted, often outweigh it.", "The gradient at Au is less sure than the known error says. Those of linear gold(I) were 11 to 38% too small, and those of square-planar gold(III) up to 1.9 mm/s off, most of all where the measured one is near zero.", "At Hf1, Hf2, C and N, a coarser mesh of k-points may change the gradient by up to a quarter, or by 0.04 × 10²¹ V/m² where it is small."]}, "run_times": {"this_property": ["r²SCAN single point with electric field gradients (8 atoms, 4,563 k-points): 70 s on 4 vCPUs (Intel Xeon).", "r²SCAN single point with electric field gradients on a coarser k-mesh as a check (8 atoms, 1,600 k-points): 58 s on 4 vCPUs (Intel Xeon).", "r²SCAN single point (8 atoms, 1,024 k-points): 30 s on 4 vCPUs (AMD EPYC).", "Together these used 11 vCPU-minutes."]}}